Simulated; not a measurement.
{"conductor": "CuAl2 (θ phase)", "boundary": "Σ5 (310)[001] symmetric tilt boundary", "disorientation_deg": 36.9, "guest": "Al in place of Cu", "series": ["The resistance that guests add to the Σ5 (310)[001] symmetric tilt boundary of CuAl2 (θ phase)", "The resistance that Al adds to conductors' grain boundaries"], "method": "Landauer transmission at zero bias between two semi-infinite perfect crystals, from plane-wave PAW DFT in our DFT code, in r²SCAN, PBEsol and LAK (the meta-GGA of Lebeda, Aschebrock and Kümmel), all on one structure. The junction's potential comes from a slab of 162 atoms, with about 15 Å or more of each crystal, k-points that span 38 Å or more, a Gaussian smearing of 0.1 eV and no search for lower electronic states. Each crystal's potential comes from a bulk run of its own. The plane waves fade out smoothly around 450 eV in r²SCAN, 360 eV in PBEsol and 570 eV in LAK. The conductance per area, G, is averaged over the electrons' energies at 300 K, with the atoms at rest, and is summed over 1,294 inequivalent k-points in r²SCAN, which the program refined. With G₁ and G₂ the perfect crystals' ballistic conductances, the specific resistance is 1/G − (1/G₁ + 1/G₂)/2, a formula that takes the arriving electrons' directions to be randomised. 1 fΩ m² is 10⁻¹⁵ Ω m². Those sizes and methods are of the cell with 2.2 guests per nm². The clean boundary has the same cutoffs, in its own repeat.", "structure_found_by": "The clean boundary is flat, ordered and at 0 K. 829 trials on interatomic potentials, ranked by the learned potential PET-MAD, proposed its forms, at the crystal's own composition. r²SCAN relaxed the best in a periodic bicrystal, whose boundaries are about 13 Å apart, and this is the lowest that ended soundly, or the simplest that ties with it. It was then set between two perfect crystals at r²SCAN's lattice, which were held at the offset of that bicrystal's grains, and r²SCAN relaxed the 21 Å between them again, in a slab with about 7 Å or more of each. At 1.1 guests per nm², a learned potential proposed the guest's sites, r²SCAN relaxed 3 of them, and the lowest sound one was taken. Each denser cell starts from that site in a smaller repeat, with no new search, so it needn't be the lowest form at its coverage, and whether it would form wasn't calculated. Every cell was relaxed as a bicrystal with guests at one of its two boundaries, whose grains could part and slide, and then between perfect crystals as the clean one was. The guests are an ordered array, and not a random one. The dilute guest had no moment over 0.1 μB, so no cell has spin.", "tests": "On 15 ordered grain boundaries in 11 conductors, 25 Å of each crystal in the slab changed the resistance by at most 0.5%. Relaxing a region about 10 Å thicker around each of those boundaries changed its resistance by at most 2%. As a second code, SIESTA with TBtrans repeated 200 of our smaller ordered boundaries in PBEsol, on the same structures and by the same formula. Of those, 95 had a guest, and 183 were drawn at random. It gave no result on 2 more. Our DFT code's whole resistance differed from SIESTA's by a median 1.3%, and by at most 20%. In seven null tests, in which the guest was the host's own atom in a shaken supercell, the resistance came within 1.5% of the clean boundary's, and our margin for a real change is twice that. Without the refined run, what the guests add in the main method moved by a median 0.2% of the clean boundary's resistance, and by at most 3%, in 51 cells of 19 cases. A null test at copper's coherent twin was then 3.6% off, so without that run the margin is 7% at a boundary that reflects under a tenth.", "lab_check": "We found no usable measurement of what a known amount of an impurity adds to a boundary's resistance. On elemental metals' clean boundaries this method missed its lab check, as in earlier studies, since real polycrystals resisted up to several times as much.", "doubts": ["Some of these results are doubtful; see the notes after them."], "the_dilute_site": {"about": "In r²SCAN, PBEsol and RPBE, on r²SCAN's structures, scaled to each method's lattice, at a fixed length and at 0 K. A negative energy favours the boundary over the guest's lowest such site in the bulk. In 20 tests, twice the area moved such an energy by about 0.04 eV on average (3 to 6% of the mean size), and by 0.2 eV at most. The lab check above isn't of these energies.", "sort": "in place of Cu", "distance_from_the_boundary's_plane_A": 1.91, "segregation_energy_eV": {"r²SCAN": -0.03, "PBEsol": -0.01, "RPBE": -0.01}}, "by_coverage": [{"guests_per_nm2": 1.1, "guests'_spacing_along_their_rows_and_between_those_A": [9.6, 9.5], "doubts": ["Some of these results are doubtful; see the notes after them."], "results": {"r²SCAN": {"specific_resistance_fOhm_m2": 0.546, "conductance_per_fOhm_m2": 0.6152, "perfect_crystal's_ballistic_conductance_per_fOhm_m2": 0.927, "percent_of_channels_reflected": 33.6, "program's_estimate_of_the_k_sum's_error_in_the_conductance_percent": 0.7}, "PBEsol": {"specific_resistance_fOhm_m2": 0.496, "conductance_per_fOhm_m2": 0.6488, "perfect_crystal's_ballistic_conductance_per_fOhm_m2": 0.956, "percent_of_channels_reflected": 32.2, "program's_estimate_of_the_k_sum's_error_in_the_conductance_percent": 0.6}, "LAK": {"specific_resistance_fOhm_m2": 0.567, "conductance_per_fOhm_m2": 0.6003, "perfect_crystal's_ballistic_conductance_per_fOhm_m2": 0.91, "percent_of_channels_reflected": 34.0, "program's_estimate_of_the_k_sum's_error_in_the_conductance_percent": 0.7}}, "clean_boundary's_specific_resistance_fOhm_m2": {"r²SCAN": 0.502, "PBEsol": 0.447, "LAK": 0.524}, "added_resistance_fOhm_m2": {"r²SCAN": 0.044, "PBEsol": 0.049, "LAK": 0.043}, "added_as_percent_of_the_clean": {"r²SCAN": 9, "PBEsol": 11, "LAK": 8}, "agreement": "All 3 methods with a value have it raise the resistance, by 8% to 11%.", "in_r²SCAN": {"guest's_neighbours_within_1.25_times_its_shortest_bonds_A": {"Cu": [2.32, 2.43], "Al": [2.56, 2.67, 2.67, 2.68, 2.68, 2.7, 2.75]}, "widening_over_the_clean_boundary_A": 0.05, "grains'_slide_from_the_start_A": 0.03, "largest_change_in_a_distance_under_3.5_A_from_the_start_A": 0.03, "guest's_Bader_charge_e": 0.64}, "notes_on_the_results": {"doubts": ["In r²SCAN and PBEsol and LAK this cell or the clean one lacks the second, refined self-consistent run, so their difference is less sure."]}}, {"guests_per_nm2": 2.2, "guests'_spacing_along_their_rows_and_between_those_A": [4.8, 9.5], "doubts": ["Some of these results are doubtful; see the notes after them."], "results": {"r²SCAN": {"specific_resistance_fOhm_m2": 0.59, "conductance_per_fOhm_m2": 0.5983, "perfect_crystal's_ballistic_conductance_per_fOhm_m2": 0.925, "percent_of_channels_reflected": 35.3, "program's_estimate_of_the_k_sum's_error_in_the_conductance_percent": 0.7}, "PBEsol": {"specific_resistance_fOhm_m2": 0.539, "conductance_per_fOhm_m2": 0.6312, "perfect_crystal's_ballistic_conductance_per_fOhm_m2": 0.957, "percent_of_channels_reflected": 34.0, "program's_estimate_of_the_k_sum's_error_in_the_conductance_percent": 0.7}, "LAK": {"specific_resistance_fOhm_m2": 0.612, "conductance_per_fOhm_m2": 0.5841, "perfect_crystal's_ballistic_conductance_per_fOhm_m2": 0.909, "percent_of_channels_reflected": 35.7, "program's_estimate_of_the_k_sum's_error_in_the_conductance_percent": 0.7}}, "clean_boundary's_specific_resistance_fOhm_m2": {"r²SCAN": 0.502, "PBEsol": 0.447, "LAK": 0.524}, "added_resistance_fOhm_m2": {"r²SCAN": 0.088, "PBEsol": 0.092, "LAK": 0.088}, "added_as_percent_of_the_clean": {"r²SCAN": 17, "PBEsol": 21, "LAK": 17}, "agreement": "All 3 methods with a value have it raise the resistance, by 17% to 21%.", "in_r²SCAN": {"guest's_neighbours_within_1.25_times_its_shortest_bonds_A": {"Cu": [2.36, 2.46], "Al": [2.59, 2.67, 2.68, 2.7, 2.72, 2.74, 2.76]}, "widening_over_the_clean_boundary_A": 0.12, "grains'_slide_from_the_start_A": 0.21, "largest_change_in_a_distance_under_3.5_A_from_the_start_A": 0.36, "guest's_Bader_charge_e": 0.53}, "notes_on_the_results": {"doubts": ["In r²SCAN and PBEsol and LAK this cell or the clean one lacks the second, refined self-consistent run, so their difference is less sure."]}}], "the_boundary": {"about": "In r²SCAN, for the clean boundary in the periodic bicrystal. A bond joins unlike atoms within 3.2 Å. An atom is disturbed if its neighbours lie, as a root mean square, over a tenth of the shortest bond from their places in either grain.", "lattice_constants_A": [6.001, 6.001, 4.8], "energy_J_m2": 0.273, "excess_volume_A3_per_A2": 0.07, "repeat's_area_A2": 45.5, "the_boundary's_plane_is": "a mirror", "disturbed_atoms_per_nm2": 22.0, "net_bonds_missing_per_nm2": 0.0, "shortest_distances_A": {"bicrystal": {"Al–Al": 2.64, "Al–Cu": 2.38, "Cu–Cu": 2.35}, "bulk": {"Al–Al": 2.7, "Al–Cu": 2.56, "Cu–Cu": 2.4}}}, "structure_at_2.2_guests_per_nm2": {"guest's_place_among_the_atoms_between_counted_from_0": 27, "repeat_in_the_plane_A": [[4.7997, 0.0, 0.0], [2.3999, 9.4891, 0.0]], "lower_crystal": {"fills_the_heights_below_A": 2.865, "vectors_A": [[4.7997, 0.0, 0.0], [-2.3999, 9.4891, 0.0], [-2.3999, 3.7956, 1.8978]], "atoms_A": [["Cu", 5.973, 8.513, 3.814], ["Cu", 8.373, 8.513, 3.814], ["Al", 4.773, 5.062, 5.971], ["Al", 7.173, 10.067, 5.452], ["Al", 4.773, 8.254, 6.056], ["Al", 7.173, 6.875, 5.367]]}, "atoms_between_A": [["Al", 4.773, 3.079, 3.477], ["Al", 4.773, 6.278, 3.541], ["Cu", 5.974, 8.52, 3.803], ["Cu", 3.573, 8.516, 3.809], ["Al", 2.376, 1.264, 4.077], ["Al", 2.373, 4.446, 4.162], ["Al", 2.364, 6.879, 5.339], ["Al", 4.776, 0.569, 5.46], ["Cu", 1.177, 2.802, 5.717], ["Cu", 3.575, 2.805, 5.729], ["Al", 4.761, 5.047, 5.948], ["Al", 4.767, 8.273, 6.042], ["Al", 2.396, 1.169, 7.298], ["Al", 2.364, 4.383, 7.321], ["Cu", 5.954, 6.632, 7.551], ["Cu", 3.558, 6.625, 7.574], ["Al", 2.386, 8.863, 7.868], ["Al", 4.792, 2.496, 7.966], ["Al", 4.765, 4.956, 9.045], ["Al", 4.773, 8.142, 9.229], ["Cu", 1.222, 0.865, 9.57], ["Cu", 3.613, 0.864, 9.583], ["Al", 2.374, 3.111, 9.675], ["Al", 2.315, 6.414, 9.746], ["Al", 4.84, 2.432, 11.099], ["Al", 2.509, 8.72, 11.164], ["Cu", 5.954, 4.757, 11.281], ["Al", 3.506, 4.721, 11.486], ["Al", 4.977, 7.016, 11.718], ["Al", 2.515, 0.689, 11.912], ["Al", 5.08, 4.006, 13.42], ["Cu", 3.735, 8.377, 13.416], ["Cu", 6.14, 8.399, 13.429], ["Al", 4.97, 1.134, 13.442], ["Al", 2.487, 6.104, 13.589], ["Al", 2.669, 2.926, 13.797], ["Al", 2.553, 0.514, 15.024], ["Al", 4.942, 6.877, 15.091], ["Cu", 3.76, 4.67, 15.402], ["Cu", 1.392, 4.667, 15.439], ["Al", 2.543, 8.66, 15.695], ["Al", 4.96, 2.442, 15.763], ["Al", 2.569, 6.278, 16.969], ["Al", 2.565, 3.086, 17.06], ["Cu", 1.357, 0.816, 17.265], ["Cu", 3.753, 0.817, 17.272], ["Al", 4.961, 8.072, 17.549], ["Al", 4.969, 4.884, 17.659], ["Al", 4.959, 2.453, 18.84], ["Al", 2.558, 8.771, 18.93], ["Cu", 3.764, 6.53, 19.187], ["Cu", 6.163, 6.53, 19.193], ["Al", 2.561, 4.293, 19.465], ["Al", 2.559, 1.085, 19.522], ["Al", 4.963, 8.166, 20.737], ["Al", 4.961, 4.966, 20.825], ["Cu", 3.759, 2.723, 21.075], ["Cu", 1.361, 2.721, 21.076], ["Al", 0.159, 0.482, 21.337], ["Al", 2.562, 6.783, 21.427], ["Al", 2.56, 4.363, 22.627], ["Al", 2.56, 1.166, 22.711], ["Cu", 3.758, 8.417, 22.977], ["Cu", 6.161, 8.416, 22.98], ["Al", 4.958, 6.177, 23.244], ["Al", 4.959, 2.979, 23.316]], "upper_crystal": {"fills_the_heights_above_A": 23.922, "vectors_A": [[-4.7997, 0.0, 0.0], [2.3999, -9.4891, 0.0], [2.3999, -3.7956, 1.8978]], "atoms_A": [["Cu", 1.359, 0.821, 17.28], ["Cu", -1.041, 0.821, 17.28], ["Al", 2.558, 4.272, 19.437], ["Al", 0.159, -0.733, 18.918], ["Al", 2.558, 1.081, 19.522], ["Al", 0.159, 2.459, 18.833]]}}, "notes_on_the_results": {"doubts": ["Its disturbed atoms lie in separate layers, or spread over more than 9 Å, so it may include a fault beside the named boundary, and its values are those of the whole.", "In r²SCAN the guest hardly binds to this boundary, if at all, so it wouldn't gather there. Its site lies 1.9 Å from the plane."]}, "run_times": ["r²SCAN relaxation between two leads, in our DFT code (114 atoms): 16 s on one H200.", "r²SCAN relaxation of a bicrystal and its third vector, in our DFT code, 2 runs (84 to 168 atoms): 55 to 122 s each on 32 vCPUs (AMD EPYC 9755).", "r²SCAN relaxation of a bicrystal and its third vector, in our DFT code, 2 runs (84 to 168 atoms): 10 to 11 s each on one H100.", "r²SCAN relaxation between two leads, in our DFT code, 2 runs (114 to 228 atoms): 99 to 275 s each on 32 vCPUs (AMD EPYC 9755, Intel Xeon 6975P-C).", "r²SCAN transmission in our DFT code, 2 runs (162 to 324 atoms): 82 to 449 s each on one H100.", "PBEsol transmission in our DFT code (324 atoms): 355 s on one H100.", "LAK transmission in our DFT code, 2 runs (162 to 324 atoms): 117 to 552 s each on one H100.", "PBEsol transmission in our DFT code, 2 runs (162 atoms): 914 to 2,480 s each on 32 vCPUs (AMD EPYC 9755).", "r²SCAN transmission in our DFT code (162 atoms): 2,818 s on 32 vCPUs (AMD EPYC 9755).", "LAK transmission in our DFT code (162 atoms): 4,396 s on 32 vCPUs (Intel Xeon 6975P-C)."]}